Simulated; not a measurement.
{"formula": "Rh2Zn4GeSi", "space_group": "P-6m2", "property": "plasma frequency and Fermi velocity", "method": {"name": "r²SCAN", "program": "The DFT code and BoltzTraP2 26.3.1", "known_error": "In our tests on 28 metals, its plasma frequencies missed the measured ones by 13% in the median and were mostly too high, most of all in the magnets Fe and FeSn, at 1.7 and 2.6 times the measured."}, "notes": ["BoltzTraP2 interpolated the bands from 150 irreducible k-points. The sums over the Fermi surface are at 300 K, without spin–orbit coupling. The plasma frequency is Drude's, unscreened. All electrons are taken to have one mean free path λ, which isn't calculated. Correlations that make electrons heavier are left out."], "structure": {"cell": {"a": 4.081, "c": 8.205}, "sites": [["Rh", "1a", 0, 0, 0], ["Rh", "1d", "1/3", "2/3", 0.5], ["Zn", "2g", 0, 0, 0.3258], ["Zn", "2h", "1/3", "2/3", 0.1802], ["Ge", "1e", "2/3", "1/3", 0], ["Si", "1f", "2/3", "1/3", 0.5]], "relaxed_in": "r²SCAN", "starting_structure": "a calculated one from the Open Quantum Materials Database"}, "values": {"plasma_frequency_eV": 5.76, "rms_fermi_velocity_1e5_m_per_s": 10.5, "resistivity_times_mean_free_path_1e-16_ohm_m2": 16.0, "lowest_plasma_frequency_eV": 2.31, "highest_plasma_frequency_eV": 6.87, "resistivity_times_mean_free_path_along_best_axis_1e-16_ohm_m2": 11.4, "resistivity_times_mean_free_path_along_worst_axis_1e-16_ohm_m2": 85.4}, "ground_state": {"method": "r²SCAN", "program": "dft", "energy_above_hull_meV_per_atom": 40, "magnetic_order": "none"}, "notes_on_the_results": {"notes": ["The plasma frequency is 6.87 eV in the ab plane and 2.31 along c, with a root mean square of 5.76. On their own k-mesh, these sums have 0.17 states per eV and atom at the Fermi level.", "The resistivity times λ is 11.4 × 10⁻¹⁶ Ω m² in the ab plane and 85.4 along c, with a harmonic mean of 16.0."]}, "run_times": {"this_property": ["r²SCAN single point with band energies, 2 runs (8 atoms, 500 k-points): 19 s (bands at 76 k-points) and 27 s (bands at 150 k-points) on 4 vCPUs (AMD EPYC).", "r²SCAN single point with band energies (8 atoms, 500 k-points, bands at 320 k-points): 14 s on 16 vCPUs (AMD EPYC).", "BoltzTraP2, band interpolation and Boltzmann transport, 2 runs (8 atoms, 5 bands): 11 s (76 irreducible k-points) and 11 s (150 irreducible k-points) on 4 vCPUs (AMD EPYC).", "Together these used 8.3 vCPU-minutes."]}}